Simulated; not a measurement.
{"formula": "La8RuZn2", "space_group": "C2/m", "property": "plasma frequency and Fermi velocity", "method": {"name": "r²SCAN", "program": "The DFT code and BoltzTraP2 26.3.1", "known_error": "In our tests on 28 metals, its plasma frequencies missed the measured ones by 13% in the median and were mostly too high, most of all in the magnets Fe and FeSn, at 1.7 and 2.6 times the measured."}, "notes": ["BoltzTraP2 interpolated the bands from 1278 irreducible k-points. The sums over the Fermi surface are at 300 K, without spin–orbit coupling. The plasma frequency is Drude's, unscreened. All electrons are taken to have one mean free path λ, which isn't calculated. Correlations that make electrons heavier are left out."], "structure": {"cell": {"a": 18.467, "b": 4.953, "c": 7.455, "beta": 93.14}, "sites": [["La", "4i", 0.096, 0, 0.4724], ["La", "4i", 0.1456, 0, 0.9882], ["La", "4i", 0.2844, 0, 0.6902], ["La", "4i", 0.4871, 0, 0.2265], ["Ru", "2a", 0, 0, 0], ["Zn", "4i", 0.3144, 0, 0.2724]], "relaxed_in": "r²SCAN", "starting_structure": "a calculated one from the Alexandria database"}, "values": {"plasma_frequency_eV": 2.43, "rms_fermi_velocity_1e5_m_per_s": 2.48, "resistivity_times_mean_free_path_1e-16_ohm_m2": 22.5, "lowest_plasma_frequency_eV": 2.3, "highest_plasma_frequency_eV": 2.57, "resistivity_times_mean_free_path_along_best_axis_1e-16_ohm_m2": 20.9, "resistivity_times_mean_free_path_along_worst_axis_1e-16_ohm_m2": 24.3}, "ground_state": {"method": "r²SCAN", "program": "dft", "energy_above_hull_meV_per_atom": 60, "magnetic_order": "none"}, "notes_on_the_results": {"notes": ["The plasma frequency is 2.57 eV along b, 2.40 at 2° from a and 2.30 at 2° from the normal to the ab plane, with a root mean square of 2.43. On their own k-mesh, these sums have 1.14 states per eV and atom at the Fermi level.", "The resistivity times λ is 20.9 × 10⁻¹⁶ Ω m² along b, 22.5 at 17° from [10−1] and 24.3 at 29° from [101], with a harmonic mean of 22.5."]}, "run_times": {"this_property": ["r²SCAN single point with band energies, 7 runs (11 atoms, 162 k-points): from 20 s (bands at 205 k-points) to 75 s (bands at 1,278 k-points) on 16 vCPUs (AMD EPYC), summing to 4.3 min.", "BoltzTraP2, band interpolation and Boltzmann transport, 4 runs (11 atoms): from 4 s (11 bands, 69 irreducible k-points) to 12 s (10 bands, 1,278 irreducible k-points) on 4 vCPUs (AMD EPYC), summing to 24 s.", "Together these used 70 vCPU-minutes."]}}